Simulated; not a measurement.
{"formula": "YMnSi2", "space_group": "Pnma", "property": "Bader charges", "method": {"name": "r²SCAN, with Bader's analysis of the density", "program": "our DFT code", "known_error": "In our tests on over 100 crystals, our DFT code's and VASP's mean charges of an element differed by 0.01 e in the median, and by about 0.3 e at most, in perchlorates, where our DFT code's match a calculation with all the electrons."}, "notes": ["Sites are numbered by element in the order of the structure's list, and are given only where an element's atoms differ by 0.05 e or more.", "A Bader charge is not an oxidation state: in a salt it's usually smaller, and in an alloy it also counts how the atoms share the space.", "Our own script averages the atoms' charges, and gives any maximum of the density on a bond between two like atoms of a non-metal or metalloid to those atoms.", "Electrons between the atoms, as in an electride, count as an atom's unless the density has a maximum there.", "The remaining notes are on the crystal's structure and ground state.", "r²SCAN can give a metal moments that are too large, or that the real one lacks, and can choose the wrong order."], "structure": {"cell": {"a": 7.285, "b": 3.831, "c": 9.97}, "sites": [["Y", "4c", 0.1385, 0.25, 0.1298], ["Mn", "4c", 0.4915, 0.25, 0.8961], ["Si", "4c", 0.1636, 0.25, 0.8142], ["Si", "4c", 0.2199, 0.25, 0.4331]], "relaxed_in": "r²SCAN", "starting_structure": "a calculated one from the Alexandria database"}, "values": {"mean_charges_e": {"Y": 1.64, "Mn": 0.3, "Si": -0.97}, "charges_of_unlike_sites_e": {"Si1": -1.0, "Si2": -0.94}, "mean_basin_volumes_Å3": {"Y": 15.2, "Mn": 13.7, "Si": 20.3}}, "ground_state": {"method": "r²SCAN", "program": "our DFT code", "energy_above_hull_meV_per_atom": 0, "magnetic_order": "antiferromagnetic"}, "run_times": {"this_property": ["Our DFT code, r²SCAN single point with Bader charges (16 atoms, 336 k-points, spin-polarised): 2.0 min on 16 vCPUs (Intel Xeon)."]}}